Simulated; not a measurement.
{"material": "amorphous Ta₂O₅ on Ge", "family": "amorphous insulators on silicon, germanium and other cubic channels", "design": {"channel": "Ge", "host": "Ta", "guest": "Ta", "share": 0.5, "nitrogen": 0}, "what": "one periodic stack of amorphous Ta₂O₅ and Ge(001), with two interfaces", "formula": "Ta34Ge88O101", "method": "A stack is periodic, with two abrupt interfaces on Ge(001), and has no native oxide, interlayer, hydrogen or fixed charge. The insulator has just enough extra anions to take the electrons of the faces' cut bonds. The insulator was melted and quenched between the faces by the learned potential PET-MAD, with every mass set to 25 u, under restraints that keep the channel whole, its back bonds free of anions, the anions apart and the film unpolarised. Then r²SCAN relaxed it for up to about eight steps at one k-point, with the channel's inner planes held, and lined up the two sides by the potentials at their atoms. The insulator's edges are medians over 6 cells of the glass alone, which PET-MAD quenched and r²SCAN relaxed. They are from PBE0 with 1/ε∞ of exact exchange, in one snapshot of PET-MAD's zero-point and 300 K vibrations. The channel's edges are HSE06's at r²SCAN's lattice, with the valence edge raised as spin–orbit coupling raises r²SCAN's. The code is our DFT code, but for the channel's lattice and spin–orbit shift and the glass's ε∞, which are VASP's.", "check_against_measurements": {"summary": "This method failed its check, against internal photoemission from one group on 12 channels and photoemission from seven groups on silicon. Between channels, a change in the insulator's conduction edge over the channel's valence edge was 0.68 eV off (root mean square), where 0.5 was allowed and predicting no change gives 0.70. A change of insulator was 0.69 eV off for electrons, against 0.64, and 0.87 for holes, against 0.92. Without silica, both were about twice as far off as predicting no change. Against internal photoemission, the conduction edges of insulators other than silica lay 0.5 eV too low on silicon, on average, and 0.5 eV too high on germanium. Barriers for holes were 0.7 eV too high on average, and Al₂O₃'s and HfO₂'s on silicon 0.9 to 2.3 eV too high. Nine of the alloy channels weren't compared, SiGe among them. The channel's gap, which the barrier for electrons subtracts, is unchecked, as are the density, the permittivity and the bonds.", "properties": {}}, "caveats": ["The potential feels no long-range field, and it sets where the ions near the interface end up, and so the interface's dipole. Melting eight pairs again in r²SCAN moved their mean barriers by up to 0.7 eV, and the standard errors leave that out.", "A stack has a gap if r²SCAN gives it over 0.3 eV at its one k-point. The others are averaged in, and the mean is unsound if they are the majority.", "By our own rule, a cell is partly crystallised if its cations' strongest Bragg peak is over half a perfect crystal's. Glassy ones have 0.15 to 0.4 of it, and some lie between.", "The hybrid's gaps of these glasses can miss those of real films by about 2 eV either way. Silica's is 9.9 eV against a measured 8.9 (Afanas'ev and Stesmans, 2000)."], "this_stack": {"electron_barrier_ev": 1.53, "hole_barrier_ev": 3.531, "r2scan_gap_at_one_k_point_ev": 0.622}, "mean_of_all_stacks": {"electron_barrier_ev": 1.592, "hole_barrier_ev": 3.469, "percent_with_a_gap": 100.0}, "partly_crystallised": false, "strongest_bragg_peak_of_the_cations": 0.219, "mean_atom_of_the_channel_faces": {"bonds_to_insulator_anions": 2.188, "bonds_to_insulator_cations": 0.0, "bonds_along_the_face": 0.0, "share_with_under_four_bonds": 0.0}, "largest_force_left_ev_angstrom": 0.08, "quench_ps": 13.8, "structure_from_learned_potential": {"lattice_angstrom": [[11.361, 0.0, 0.0], [0.0, 11.361, 0.0], [0.0, 0.0, 32.199]], "sites_fractional": [["Ge", 0.0262, 0.0159, 0.4305], ["Ge", 0.2057, 0.2395, 0.4442], ["Ge", 0.9316, 0.4853, 0.4713], ["Ge", 0.2669, 0.7884, 0.4452], ["Ge", 0.4818, 0.9837, 0.4412], ["Ge", 0.786, 0.2601, 0.437], ["Ge", 0.5295, 0.5192, 0.4379], ["Ge", 0.7421, 0.7233, 0.4412], ["Ge", 0.0996, 0.3996, 0.4029], ["Ge", 0.3699, 0.1348, 0.4019], ["Ge", 0.1389, 0.8754, 0.3912], ["Ge", 0.3676, 0.6272, 0.4023], ["Ge", 0.6375, 0.3753, 0.3957], ["Ge", 0.8795, 0.1221, 0.3908], ["Ge", 0.6264, 0.871, 0.3993], ["Ge", 0.8847, 0.5995, 0.3998], ["Ge", 0.0063, 0.2577, 0.3528], ["Ge", 0.2591, 0.009, 0.3518], ["Ge", 0.9988, 0.7444, 0.355], ["Ge", 0.2467, 0.4966, 0.3561], ["Ge", 0.5008, 0.2507, 0.3554], ["Ge", 0.7466, 0.9954, 0.353], ["Ge", 0.4974, 0.7478, 0.3552], ["Ge", 0.7536, 0.5013, 0.3511], ["Ge", 0.125, 0.125, 0.3087], ["Ge", 0.375, 0.375, 0.3087], ["Ge", 0.125, 0.625, 0.3087], ["Ge", 0.375, 0.875, 0.3087], ["Ge", 0.625, 0.125, 0.3087], ["Ge", 0.875, 0.375, 0.3087], ["Ge", 0.625, 0.625, 0.3087], ["Ge", 0.875, 0.875, 0.3087], ["Ge", 0.0, 0.0, 0.2646], ["Ge", 0.25, 0.25, 0.2646], ["Ge", 0.0, 0.5, 0.2646], ["Ge", 0.25, 0.75, 0.2646], ["Ge", 0.5, 0.0, 0.2646], ["Ge", 0.75, 0.25, 0.2646], ["Ge", 0.5, 0.5, 0.2646], ["Ge", 0.75, 0.75, 0.2646], ["Ge", 0.125, 0.375, 0.2205], ["Ge", 0.375, 0.125, 0.2205], ["Ge", 0.125, 0.875, 0.2205], ["Ge", 0.375, 0.625, 0.2205], ["Ge", 0.625, 0.375, 0.2205], ["Ge", 0.875, 0.125, 0.2205], ["Ge", 0.625, 0.875, 0.2205], ["Ge", 0.875, 0.625, 0.2205], ["Ge", 0.0, 0.25, 0.1764], ["Ge", 0.25, 0.0, 0.1764], ["Ge", 0.0, 0.75, 0.1764], ["Ge", 0.25, 0.5, 0.1764], ["Ge", 0.5, 0.25, 0.1764], ["Ge", 0.75, 0.0, 0.1764], ["Ge", 0.5, 0.75, 0.1764], ["Ge", 0.75, 0.5, 0.1764], ["Ge", 0.125, 0.125, 0.1323], ["Ge", 0.375, 0.375, 0.1323], ["Ge", 0.125, 0.625, 0.1323], ["Ge", 0.375, 0.875, 0.1323], ["Ge", 0.625, 0.125, 0.1323], ["Ge", 0.875, 0.375, 0.1323], ["Ge", 0.625, 0.625, 0.1323], ["Ge", 0.875, 0.875, 0.1323], ["Ge", 0.0015, 0.0018, 0.0879], ["Ge", 0.2494, 0.248, 0.0869], ["Ge", 0.0013, 0.5057, 0.0874], ["Ge", 0.2451, 0.7535, 0.0861], ["Ge", 0.5012, 0.002, 0.0865], ["Ge", 0.7435, 0.2536, 0.09], ["Ge", 0.4936, 0.5114, 0.0889], ["Ge", 0.7444, 0.7551, 0.0869], ["Ge", 0.1296, 0.382, 0.0435], ["Ge", 0.3722, 0.1211, 0.0418], ["Ge", 0.1089, 0.8667, 0.0419], ["Ge", 0.3739, 0.6311, 0.0406], ["Ge", 0.622, 0.3881, 0.0494], ["Ge", 0.8669, 0.1274, 0.0478], ["Ge", 0.6263, 0.8819, 0.0395], ["Ge", 0.8731, 0.6326, 0.045], ["Ge", 0.9583, 0.2891, 0.0104], ["Ge", 0.2494, 0.9816, 0.9994], ["Ge", 0.972, 0.7473, 0.9906], ["Ge", 0.2813, 0.4765, 0.9966], ["Ge", 0.498, 0.268, 0.0074], ["Ge", 0.7864, 0.9818, 0.9978], ["Ge", 0.4718, 0.7834, 0.9957], ["Ge", 0.7562, 0.4967, 0.0039], ["O", 0.1845, 0.0589, 0.9578], ["O", 0.6994, 0.5611, 0.9568], ["O", 0.6805, 0.9163, 0.5365], ["O", 0.6382, 0.6146, 0.8691], ["O", 0.2748, 0.9098, 0.6128], ["O", 0.2427, 0.4346, 0.5742], ["O", 0.5904, 0.6905, 0.7908], ["Ta", 0.6788, 0.0829, 0.5211], ["Ta", 0.1531, 0.9495, 0.8681], ["O", 0.3033, 0.1224, 0.6529], ["Ta", 0.4658, 0.6288, 0.8759], ["O", 0.8868, 0.3138, 0.8238], ["Ta", 0.0063, 0.7804, 0.4963], ["O", 0.4391, 0.5068, 0.7471], ["O", 0.9004, 0.5514, 0.7273], ["O", 0.5803, 0.1643, 0.6407], ["Ta", 0.9163, 0.134, 0.5971], ["O", 0.7924, 0.5005, 0.4956], ["O", 0.645, 0.9249, 0.8088], ["O", 0.0935, 0.3821, 0.7258], ["Ta", 0.4065, 0.4077, 0.8004], ["Ta", 0.3829, 0.8011, 0.6365], ["Ta", 0.1351, 0.3455, 0.542], ["Ta", 0.779, 0.7939, 0.5521], ["O", 0.1265, 0.1561, 0.7475], ["O", 0.0519, 0.0187, 0.6022], ["O", 0.7746, 0.8057, 0.6098], ["O", 0.4671, 0.2909, 0.6976], ["O", 0.6064, 0.1704, 0.5601], ["O", 0.4077, 0.5691, 0.8279], ["O", 0.9036, 0.3492, 0.683], ["O", 0.8656, 0.9378, 0.7387], ["O", 0.1558, 0.6297, 0.7227], ["O", 0.4915, 0.556, 0.5561], ["Ta", 0.7783, 0.6301, 0.9104], ["O", 0.4342, 0.511, 0.6544], ["Ta", 0.5177, 0.44, 0.6984], ["O", 0.1119, 0.6839, 0.9732], ["Ta", 0.4576, 0.107, 0.6759], ["O", 0.3238, 0.7305, 0.7675], ["O", 0.4291, 0.0635, 0.8078], ["O", 0.0055, 0.6274, 0.4753], ["O", 0.6284, 0.0748, 0.7155], ["Ta", 0.2742, 0.1109, 0.7779], ["O", 0.4743, 0.355, 0.5995], ["Ta", 0.2042, 0.8058, 0.7325], ["Ta", 0.5505, 0.029, 0.7726], ["O", 0.8393, 0.0717, 0.5526], ["Ta", 0.0188, 0.2301, 0.7104], ["O", 0.471, 0.5002, 0.9128], ["O", 0.2066, 0.0767, 0.8295], ["O", 0.5716, 0.0045, 0.8834], ["O", 0.0459, 0.797, 0.7554], ["Ta", 0.3823, 0.356, 0.9098], ["O", 0.5307, 0.4402, 0.4857], ["Ta", 0.6304, 0.2905, 0.6058], ["O", 0.03, 0.4383, 0.515], ["O", 0.9017, 0.6823, 0.9436], ["O", 0.8883, 0.037, 0.8157], ["O", 0.0834, 0.5533, 0.883], ["O", 0.348, 0.8731, 0.9753], ["O", 0.4127, 0.0887, 0.7338], ["O", 0.7433, 0.0436, 0.9504], ["O", 0.5107, 0.7979, 0.8641], ["Ta", 0.6426, 0.5141, 0.5229], ["O", 0.8764, 0.1558, 0.7253], ["Ta", 0.9857, 0.4308, 0.8552], ["O", 0.339, 0.7653, 0.691], ["O", 0.8035, 0.2519, 0.6075], ["O", 0.4637, 0.951, 0.6598], ["O", 0.5729, 0.6677, 0.6994], ["O", 0.3147, 0.9452, 0.8878], ["Ta", 0.9346, 0.8822, 0.7883], ["O", 0.3294, 0.3756, 0.8562], ["O", 0.856, 0.5088, 0.8801], ["O", 0.5452, 0.3548, 0.8108], ["Ta", 0.1713, 0.0157, 0.6418], ["Ta", 0.6689, 0.78, 0.8343], ["O", 0.2452, 0.5059, 0.9444], ["O", 0.2242, 0.2799, 0.4998], ["O", 0.5531, 0.0479, 0.4845], ["O", 0.9154, 0.3374, 0.4523], ["O", 0.6738, 0.446, 0.7285], ["O", 0.9717, 0.9278, 0.4719], ["Ta", 0.7973, 0.1711, 0.826], ["Ta", 0.4604, 0.9121, 0.9121], ["O", 0.0689, 0.1617, 0.6622], ["O", 0.6572, 0.4017, 0.6534], ["O", 0.4955, 0.0308, 0.9523], ["O", 0.048, 0.4975, 0.8044], ["O", 0.3983, 0.3705, 0.9804], ["O", 0.123, 0.8086, 0.9007], ["Ta", 0.791, 0.4654, 0.689], ["O", 0.0492, 0.0582, 0.8912], ["O", 0.7491, 0.1893, 0.4843], ["O", 0.0514, 0.3084, 0.8854], ["O", 0.5119, 0.8746, 0.7475], ["O", 0.0656, 0.8817, 0.8263], ["O", 0.1178, 0.1157, 0.4578], ["O", 0.737, 0.1746, 0.879], ["O", 0.6955, 0.6569, 0.5509], ["O", 0.6764, 0.3999, 0.5604], ["Ta", 0.783, 0.0284, 0.6991], ["O", 0.7606, 0.784, 0.8858], ["O", 0.1458, 0.9085, 0.6842], ["O", 0.3236, 0.6907, 0.9012], ["O", 0.4968, 0.2442, 0.9033], ["O", 0.8185, 0.7661, 0.4885], ["O", 0.7157, 0.8714, 0.6864], ["O", 0.1733, 0.7868, 0.4908], ["O", 0.2502, 0.2644, 0.9288], ["Ta", 0.4811, 0.7148, 0.7475], ["O", 0.0413, 0.2426, 0.5726], ["Ta", 0.1091, 0.1824, 0.9252], ["Ta", 0.0516, 0.527, 0.7461], ["Ta", 0.6778, 0.7431, 0.655], ["O", 0.3805, 0.8821, 0.464], ["O", 0.5417, 0.7594, 0.6218], ["O", 0.8638, 0.3937, 0.9866], ["Ta", 0.1674, 0.6541, 0.918], ["O", 0.3167, 0.2758, 0.7797], ["O", 0.7779, 0.6079, 0.6575], ["O", 0.998, 0.2185, 0.9637], ["O", 0.8466, 0.0523, 0.6466], ["O", 0.6691, 0.1482, 0.7916], ["O", 0.8292, 0.7718, 0.8074], ["O", 0.6093, 0.2267, 0.9727], ["O", 0.3286, 0.6639, 0.6081], ["O", 0.9058, 0.89, 0.9831], ["Ta", 0.3899, 0.5044, 0.5959], ["O", 0.2412, 0.9463, 0.7591], ["Ta", 0.6188, 0.1263, 0.9231], ["O", 0.9539, 0.7883, 0.5512], ["O", 0.6206, 0.6354, 0.4631], ["O", 0.5247, 0.7727, 0.9434]]}, "structure_after_r2scan": {"lattice_angstrom": [[11.361, 0.0, 0.0], [0.0, 11.361, 0.0], [0.0, 0.0, 32.199]], "sites_fractional": [["Ge", 0.0195, 0.015, 0.4272], ["Ge", 0.1961, 0.2379, 0.4417], ["Ge", 0.9168, 0.49, 0.4678], ["Ge", 0.2599, 0.7901, 0.4426], ["Ge", 0.4739, 0.9859, 0.4393], ["Ge", 0.7795, 0.2603, 0.4354], ["Ge", 0.5222, 0.5207, 0.436], ["Ge", 0.728, 0.728, 0.4401], ["Ge", 0.0987, 0.4017, 0.4023], ["Ge", 0.364, 0.1372, 0.4016], ["Ge", 0.1329, 0.8753, 0.3891], ["Ge", 0.3611, 0.6264, 0.4012], ["Ge", 0.6314, 0.3766, 0.3954], ["Ge", 0.875, 0.1255, 0.3894], ["Ge", 0.6207, 0.8766, 0.3986], ["Ge", 0.8679, 0.6042, 0.4013], ["Ge", 0.0072, 0.2588, 0.3522], ["Ge", 0.2579, 0.0083, 0.3509], ["Ge", 0.9939, 0.7397, 0.3547], ["Ge", 0.2449, 0.4928, 0.3543], ["Ge", 0.4979, 0.249, 0.3544], ["Ge", 0.7454, 0.9955, 0.3517], ["Ge", 0.4957, 0.7471, 0.3549], ["Ge", 0.7509, 0.4994, 0.3505], ["Ge", 0.125, 0.125, 0.3087], ["Ge", 0.375, 0.375, 0.3087], ["Ge", 0.125, 0.625, 0.3087], ["Ge", 0.375, 0.875, 0.3087], ["Ge", 0.625, 0.125, 0.3087], ["Ge", 0.875, 0.375, 0.3087], ["Ge", 0.625, 0.625, 0.3087], ["Ge", 0.875, 0.875, 0.3087], ["Ge", 0.0, 0.0, 0.2646], ["Ge", 0.25, 0.25, 0.2646], ["Ge", 0.0, 0.5, 0.2646], ["Ge", 0.25, 0.75, 0.2646], ["Ge", 0.5, 0.0, 0.2646], ["Ge", 0.75, 0.25, 0.2646], ["Ge", 0.5, 0.5, 0.2646], ["Ge", 0.75, 0.75, 0.2646], ["Ge", 0.125, 0.375, 0.2205], ["Ge", 0.375, 0.125, 0.2205], ["Ge", 0.125, 0.875, 0.2205], ["Ge", 0.375, 0.625, 0.2205], ["Ge", 0.625, 0.375, 0.2205], ["Ge", 0.875, 0.125, 0.2205], ["Ge", 0.625, 0.875, 0.2205], ["Ge", 0.875, 0.625, 0.2205], ["Ge", 0.0, 0.25, 0.1764], ["Ge", 0.25, 0.0, 0.1764], ["Ge", 0.0, 0.75, 0.1764], ["Ge", 0.25, 0.5, 0.1764], ["Ge", 0.5, 0.25, 0.1764], ["Ge", 0.75, 0.0, 0.1764], ["Ge", 0.5, 0.75, 0.1764], ["Ge", 0.75, 0.5, 0.1764], ["Ge", 0.125, 0.125, 0.1323], ["Ge", 0.375, 0.375, 0.1323], ["Ge", 0.125, 0.625, 0.1323], ["Ge", 0.375, 0.875, 0.1323], ["Ge", 0.625, 0.125, 0.1323], ["Ge", 0.875, 0.375, 0.1323], ["Ge", 0.625, 0.625, 0.1323], ["Ge", 0.875, 0.875, 0.1323], ["Ge", 0.0018, 0.9998, 0.0879], ["Ge", 0.2497, 0.2465, 0.0873], ["Ge", 0.003, 0.5026, 0.0879], ["Ge", 0.2453, 0.7508, 0.0862], ["Ge", 0.5018, 0.0001, 0.0871], ["Ge", 0.7449, 0.2514, 0.0903], ["Ge", 0.4945, 0.5095, 0.0893], ["Ge", 0.7451, 0.7529, 0.0873], ["Ge", 0.127, 0.3756, 0.0428], ["Ge", 0.372, 0.1175, 0.0423], ["Ge", 0.1096, 0.8639, 0.0415], ["Ge", 0.3708, 0.624, 0.0402], ["Ge", 0.6215, 0.3845, 0.0496], ["Ge", 0.8649, 0.122, 0.0472], ["Ge", 0.6239, 0.8777, 0.0396], ["Ge", 0.8743, 0.6286, 0.0455], ["Ge", 0.9557, 0.2832, 0.0103], ["Ge", 0.2515, 0.9773, 0.001], ["Ge", 0.9762, 0.7439, 0.9928], ["Ge", 0.2787, 0.4676, 0.9971], ["Ge", 0.4976, 0.2624, 0.0088], ["Ge", 0.783, 0.9758, 0.9981], ["Ge", 0.4695, 0.7757, 0.9969], ["Ge", 0.7575, 0.4918, 0.0054], ["O", 0.1789, 0.0479, 0.9591], ["O", 0.7016, 0.5599, 0.9585], ["O", 0.6706, 0.917, 0.5366], ["O", 0.6389, 0.6097, 0.8708], ["O", 0.2682, 0.9063, 0.6117], ["O", 0.2307, 0.4315, 0.5727], ["O", 0.5916, 0.6848, 0.7921], ["Ta", 0.6699, 0.0825, 0.5197], ["Ta", 0.1485, 0.9379, 0.869], ["O", 0.2986, 0.1163, 0.6529], ["Ta", 0.4666, 0.6206, 0.8792], ["O", 0.8811, 0.3049, 0.824], ["Ta", 0.9998, 0.7832, 0.4949], ["O", 0.4356, 0.5001, 0.7489], ["O", 0.8934, 0.5421, 0.7283], ["O", 0.5711, 0.16, 0.6401], ["Ta", 0.9086, 0.1322, 0.5965], ["O", 0.7798, 0.498, 0.495], ["O", 0.6406, 0.917, 0.8105], ["O", 0.0869, 0.3774, 0.7246], ["Ta", 0.404, 0.4014, 0.8026], ["Ta", 0.3737, 0.7946, 0.6354], ["Ta", 0.1209, 0.3457, 0.5395], ["Ta", 0.7686, 0.7929, 0.55], ["O", 0.126, 0.1511, 0.7471], ["O", 0.0454, 0.0175, 0.602], ["O", 0.7649, 0.795, 0.6085], ["O", 0.4594, 0.2849, 0.6978], ["O", 0.5989, 0.1722, 0.5586], ["O", 0.4115, 0.5639, 0.83], ["O", 0.894, 0.3404, 0.6837], ["O", 0.8504, 0.9291, 0.7411], ["O", 0.1477, 0.6253, 0.7252], ["O", 0.4763, 0.5477, 0.5555], ["Ta", 0.7826, 0.6243, 0.9124], ["O", 0.4227, 0.5029, 0.6549], ["Ta", 0.5094, 0.4338, 0.6984], ["O", 0.1171, 0.6717, 0.9751], ["Ta", 0.4522, 0.0995, 0.6761], ["O", 0.3212, 0.726, 0.7662], ["O", 0.4261, 0.0548, 0.8083], ["O", 0.9961, 0.631, 0.4749], ["O", 0.6232, 0.0674, 0.715], ["Ta", 0.2717, 0.104, 0.7789], ["O", 0.4641, 0.3496, 0.5992], ["Ta", 0.1987, 0.8014, 0.732], ["Ta", 0.5479, 0.0207, 0.7734], ["O", 0.8318, 0.0697, 0.5523], ["Ta", 0.0155, 0.2232, 0.7108], ["O", 0.4726, 0.4899, 0.9146], ["O", 0.2019, 0.0656, 0.8293], ["O", 0.5651, 0.9969, 0.8846], ["O", 0.0388, 0.7985, 0.7539], ["Ta", 0.3769, 0.3491, 0.9119], ["O", 0.5222, 0.4411, 0.4839], ["Ta", 0.621, 0.2874, 0.6052], ["O", 0.0179, 0.4401, 0.5125], ["O", 0.9104, 0.6728, 0.9441], ["O", 0.8857, 0.0292, 0.817], ["O", 0.0824, 0.5406, 0.884], ["O", 0.3462, 0.8662, 0.9761], ["O", 0.4099, 0.0828, 0.7346], ["O", 0.7395, 0.0358, 0.9502], ["O", 0.508, 0.7902, 0.8658], ["Ta", 0.6312, 0.5128, 0.5222], ["O", 0.8751, 0.1451, 0.7256], ["Ta", 0.9831, 0.4207, 0.8565], ["O", 0.3253, 0.7603, 0.6888], ["O", 0.7939, 0.2486, 0.6071], ["O", 0.4571, 0.9444, 0.6593], ["O", 0.5659, 0.6611, 0.7002], ["O", 0.3102, 0.9359, 0.8884], ["Ta", 0.9286, 0.8761, 0.7895], ["O", 0.3256, 0.372, 0.858], ["O", 0.8545, 0.4999, 0.8812], ["O", 0.5414, 0.3447, 0.8118], ["Ta", 0.1652, 0.0112, 0.6415], ["Ta", 0.6675, 0.773, 0.837], ["O", 0.2455, 0.4923, 0.9441], ["O", 0.2098, 0.2794, 0.4974], ["O", 0.5439, 0.0467, 0.4838], ["O", 0.9079, 0.3382, 0.4507], ["O", 0.6657, 0.4387, 0.7289], ["O", 0.9605, 0.9243, 0.4673], ["Ta", 0.7932, 0.1632, 0.8267], ["Ta", 0.4551, 0.9033, 0.9138], ["O", 0.066, 0.1592, 0.6621], ["O", 0.6467, 0.3968, 0.6536], ["O", 0.4928, 0.0225, 0.9537], ["O", 0.0428, 0.4853, 0.805], ["O", 0.3947, 0.3607, 0.9811], ["O", 0.119, 0.797, 0.9014], ["Ta", 0.7833, 0.4581, 0.6898], ["O", 0.0453, 0.0475, 0.8914], ["O", 0.7434, 0.1844, 0.4822], ["O", 0.0483, 0.2958, 0.8851], ["O", 0.511, 0.8665, 0.7481], ["O", 0.0636, 0.8696, 0.8266], ["O", 0.114, 0.1103, 0.455], ["O", 0.7306, 0.1665, 0.8793], ["O", 0.6776, 0.6597, 0.5476], ["O", 0.6658, 0.4028, 0.5616], ["Ta", 0.7773, 0.0207, 0.6992], ["O", 0.7607, 0.7785, 0.888], ["O", 0.1378, 0.9047, 0.6837], ["O", 0.3202, 0.6797, 0.9027], ["O", 0.4905, 0.2367, 0.9047], ["O", 0.8059, 0.7687, 0.4872], ["O", 0.7118, 0.8649, 0.6846], ["O", 0.166, 0.7899, 0.4881], ["O", 0.2454, 0.2532, 0.929], ["Ta", 0.4811, 0.7053, 0.7496], ["O", 0.0283, 0.2413, 0.5708], ["Ta", 0.1049, 0.1708, 0.9263], ["Ta", 0.0448, 0.5194, 0.7472], ["Ta", 0.672, 0.7356, 0.6542], ["O", 0.3765, 0.8798, 0.461], ["O", 0.5332, 0.7499, 0.6223], ["O", 0.8623, 0.3884, 0.9863], ["Ta", 0.1639, 0.6429, 0.9197], ["O", 0.3135, 0.2695, 0.7818], ["O", 0.771, 0.5997, 0.6576], ["O", 0.9913, 0.2102, 0.9632], ["O", 0.8405, 0.0488, 0.6465], ["O", 0.6676, 0.1399, 0.7908], ["O", 0.8262, 0.7631, 0.8091], ["O", 0.606, 0.2192, 0.9733], ["O", 0.3178, 0.6584, 0.6076], ["O", 0.8955, 0.879, 0.982], ["Ta", 0.3764, 0.4969, 0.5956], ["O", 0.2386, 0.9414, 0.7581], ["Ta", 0.6142, 0.1186, 0.924], ["O", 0.9426, 0.7925, 0.5493], ["O", 0.6089, 0.6382, 0.4614], ["O", 0.5205, 0.7624, 0.9442]]}, "definitions": "The barrier for holes is the channel's valence edge less the insulator's, and that for electrons is the insulator's conduction edge less the channel's. By our own rule, the glass's valence edge passes over one filled level for every 20 anions, which in oxides usually puts it 0.2 to 0.7 eV under the highest, and with nitrogen can put it further. Its conduction edge passes over up to as many empty levels that are spread over fewer than ten atoms.", "run_times": ["r²SCAN and HSE06 on the channel's crystal in our DFT code (8 atoms): 44 s on 16 vCPUs (Intel Xeon).", "melt, quench and vibrations of the glass with PET-MAD, 6 runs (98 atoms): 900 to 1,981 s each on 4 vCPUs (AMD EPYC, Intel Xeon).", "r²SCAN relaxation of the glass in our DFT code, 6 runs (98 atoms): 135 to 507 s each on 16 vCPUs (AMD EPYC, Intel Xeon).", "levels of the glass in our DFT code, once with HSE06 and twice with dielectric-dependent PBE0, 6 runs (98 atoms): 205 to 414 s each on 16 vCPUs (AMD EPYC).", "melt and quench of the insulator on the channel with PET-MAD, 10 runs (223 atoms): 546 to 2,212 s each on 16 vCPUs (AMD EPYC, Intel Xeon).", "r²SCAN relaxation of the stack in our DFT code, 10 runs (223 atoms): 285 to 540 s each on 16 vCPUs (AMD EPYC, Intel Xeon)."]}